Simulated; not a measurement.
{"step": "CH2NH2* → CH2* + NH2*", "face": "Mo₅Si₃(110)", "about": "Part of a network of reactions for the thermal atomic layer deposition of Mo5Si3 on itself. The slab was cut from the crystal at rev-vdW-DF2's lattice (a = 9.661, c = 4.905 Å), and is 6.8 Å thick, with its lowest 39% of atoms held and Si outermost. In rev-vdW-DF2 it had the lowest surface energy of 18 endings of 3 low-index faces that aren't polar, each in its smallest cell, at chemical potentials midway between those of the film's equilibria with its two neighbouring solids. In rev-vdW-DF2's tests of this slab with Cl, CO and an adatom, a finer k-mesh than the energies' moved an energy of adsorption by up to 0.01 eV (0.7%), a wider cell (where the site was the same) by 0.010 eV (0.5%), and more held layers by 0.11 eV (5.8%), where the percentages are of those energies' mean size.", "method": "Plane-wave PAW DFT in our DFT code. rev-vdW-DF2 made the structures and vibrations, from starts that learned potentials proposed, and r²SCAN+rVV10, optB88-vdW and RPBE are single points on those structures. optB88-vdW is close kin to rev-vdW-DF2, so their agreement shows little, and RPBE has no dispersion, so it binds large fragments too weakly. A star marks what is adsorbed. Each fragment is alone in its cell on a clean face, where a film that grows is crowded and rough. Energies are electronic, with no zero-point energy unless they say so. The slab is Mo30Si24, with its lowest 21 atoms held, in a cell of 1.01 nm² by 22.5 Å, with a dipole correction. Its k-mesh is 2×2 shifted for structures and 3×3 for energies, which are extrapolated from a Gaussian smearing of 0.2 eV. Each energy had a search for lower electronic states. rev-vdW-DF2's also tested for a magnet, and the other methods have spin only where it found one. Wavenumbers are with the slab held still, so by the reduced mass the stretch of a bond to one of its atoms is too low, by up to about half where that atom is much the lighter. Reactants and products are each at their lowest found, and apart, from runs that aren't among those timed here. Atoms count as bonded within 1.22 times the sum of their covalent radii plus 0.1 Å, and hollows of different stacking aren't told apart.", "search": "The learned potential PET-MAD began 18 scans and 40 guesses with the bonds half made, and refined the lowest, which it also tried at 24 other places. Another learned potential climbed from 32 copies of the lowest tops. DFT tried 4 of the lowest paths, and a lower one may exist. Moves between sites and conformers are taken to be faster than the step. One calculator jumped between all these structures, which is the likely cause of any warning on its trajectory's energy.", "known_errors": ["Against 15 barriers of small molecules on Ru, Rh, Ir and NiAl, derived from measurements (three are those of functionals that match molecular beams, one of them RPBE), the mean absolute error was 0.41 eV (46% of the mean size) in rev-vdW-DF2, 0.50 (55%) in r²SCAN+rVV10, 0.35 (39%) in optB88-vdW and 0.16 (18%) in RPBE. On average rev-vdW-DF2 put the 7 from the gas 0.56 eV (77%) too low, the 5 splittings on the surface 0.29 eV (31%) too low and the 3 recombinations 0.28 eV (22%) too high. In rev-vdW-DF2, 29 differences between them of over 0.2 eV (0.87 on average) were 58% off, and 86% had the right sign. So rev-vdW-DF2 missed our pass mark (0.2 eV and 25%, with differences under 50% off and 85% right in sign). RPBE met it. Trends between faces are barely tested. No measured case had a halogen, a precursor or a large ligand, or was on Mo or a silicide.", "A random 162 steps were searched again on PET-MAD alone, about three times as hard and from another seed. In rev-vdW-DF2 its top was over 0.1 eV lower (about 14% of a typical barrier) in 24, and that much higher in 11. Only 10 of the lower ones were converged saddles that lead to the products, and those were at most 0.5 eV lower.", "As a test of the program alone, VASP made r²SCAN+rVV10 single points on the same structures for 1099 steps of smaller fragments without spin. Its barriers differed from our DFT code's by a mean 0.004 eV (0.6% of their mean size), and by at most 0.03."], "outcome": "The top is a saddle that was converged on DFT's forces, with a negative curvature along its mode. DFT relaxations from its two sides gave the structures before and after it. Those could stop at 0.05 eV/Å, so either may be a shelf and no true minimum.", "top_above_the_reactants_eV": {"rev-vdW-DF2": 1.16, "r²SCAN+rVV10": 1.16, "optB88-vdW": 1.18, "RPBE": 1.24, "range": "0.08 eV, 7% of their mean size (0.02 eV without RPBE)"}, "reaction_energy_eV": {"rev-vdW-DF2": -0.92, "r²SCAN+rVV10": -1.08, "optB88-vdW": -0.95, "RPBE": -1.03, "range": "0.16 eV, 16% of their mean size (0.16 eV without RPBE)", "signs": "agree"}, "rates": {"about": "By transition-state theory, at kT/h over the highest in free energy of the top and the two sides, with no tunnelling, diffusion or count of equivalent paths. Where two fragments meet, a constant is per site, and is to be multiplied by both coverages. The adsorbate's atoms vibrate harmonically on a rigid slab, with imaginary modes and those under 50 cm⁻¹ raised to that, which understates the entropy of what is loosely bound.", "°C": [200, 300, 400], "forward": {"rev-vdW-DF2_zero_point_change_to_the_top_eV": -0.18, "rev-vdW-DF2_prefactor_over_the_top_at_300_°C_per_s": "4.1e+12", "log10_rate_constant_per_s": {"rev-vdW-DF2": [2.0, 4.0, 5.3], "r²SCAN+rVV10": [2.1, 4.0, 5.4], "optB88-vdW": [1.8, 3.8, 5.2], "RPBE": [1.3, 3.3, 4.8], "range": [0.8, 0.7, 0.6], "range_without_RPBE": [0.3, 0.2, 0.2]}}, "backward": {"rev-vdW-DF2_zero_point_change_to_the_top_eV": -0.11, "rev-vdW-DF2_prefactor_over_the_top_at_300_°C_per_s": "1.5e+13", "log10_rate_constant_per_s": {"rev-vdW-DF2": [-8.0, -4.2, -1.6], "r²SCAN+rVV10": [-9.6, -5.6, -2.7], "optB88-vdW": [-8.4, -4.6, -1.9], "RPBE": [-9.9, -5.8, -2.9], "range": [1.9, 1.6, 1.3], "range_without_RPBE": [1.6, 1.4, 1.1]}}}, "in_rev-vdW-DF2": {"apart": {"CH2NH2*": "C to 1 Mo; N to 1 Mo", "CH2*": "C to 2 Si", "NH2*": "N to 2 Mo"}, "along_the_path": {"before": {"eV_against_the_top_on_the_structures_mesh": -0.95, "parting_C1–N4_Å": 1.5, "bonded": "C to 2 Mo; H to 1 Mo; N to 1 Si"}, "top": {"eV_against_the_top_on_the_structures_mesh": 0.0, "parting_C1–N4_Å": 2.3, "bonded": "C to 2 Mo; H to 1 Mo; N to 1 Si"}, "after": {"eV_against_the_top_on_the_structures_mesh": -1.21, "parting_C1–N4_Å": 4.68, "bonded": "C to 2 Mo and 1 Si; H to 1 Mo; N to 2 Mo and 1 Si"}}, "at_the_top": {"bonds_to_the_slab_Å": {"C1–Mo(s)": [2.05, 2.21], "H2–Mo(s)": [1.93], "N4–Si(s)": [1.81]}, "own_bonds_Å": {"C1–H2": 1.16, "C1–H3": 1.1, "N4–H5": 1.03, "N4–H6": 1.03}, "bader_charge_e": -1.04, "bader_charges_e": {"C1": -0.51, "H2": 0.01, "H3": 0.09, "N4": -1.34, "H5": 0.36, "H6": 0.36}, "work_function_eV": {"clean": 4.92, "with_it": 4.38}, "d_band_centre_of_the_bonded_atoms_when_clean_eV": -0.32, "largest_move_of_a_slab_atom_Å": 0.26, "wavenumbers_cm-1": "251i 166 171 305 370 472 509 553 634 650 767 822 1480 1521 2377 3029 3309 3414", "structure_Å": "C1 0.00 0.00 0.73; H2 0.76 0.84 0.98; H3 -0.37 -0.22 1.74; N4 1.75 -1.48 1.00; H5 2.58 -1.14 1.49; H6 1.39 -2.32 1.46; Mo(s) 0.88 1.19 -0.91; Mo(s) -0.94 -0.79 -0.91; Si(s) 1.99 -1.69 -0.79"}}, "run_times": ["a search for a fragment's poses with the learned potential PET-MAD (60 atoms): 207 s on 16 vCPUs (Intel Xeon).", "a search for a step's saddles with the learned potential PET-MAD (60 atoms): 908 s on 16 vCPUs (Intel Xeon).", "rev-vdW-DF2 search for a saddle and its ends in our DFT code, with the learned potential PET-MAD choosing the steps, 2 runs (60 atoms): 403 to 874 s each on 16 vCPUs (Intel Xeon).", "rev-vdW-DF2 relaxation of a slab in our DFT code (54 atoms): 20 s on 16 vCPUs (AMD EPYC).", "rev-vdW-DF2 single point on a slab in our DFT code, with a search for lower electronic states, 3 runs (54 to 60 atoms): 14 to 182 s each on 16 vCPUs (AMD EPYC, Intel Xeon).", "r²SCAN+rVV10 single point on a slab in our DFT code, with a search for lower electronic states, 2 runs (54 to 60 atoms): 86 to 105 s each on 16 vCPUs (AMD EPYC, Intel Xeon).", "optB88-vdW single point on a slab in our DFT code, with a search for lower electronic states, 2 runs (54 to 60 atoms): 19 to 65 s each on 16 vCPUs (AMD EPYC, Intel Xeon).", "RPBE single point on a slab in our DFT code, with a search for lower electronic states, 2 runs (54 to 60 atoms): 16 to 43 s each on 16 vCPUs (AMD EPYC, Intel Xeon).", "searches for saddles and their ends with a learned potential, and not DFT (60 atoms): 16 s on one shared H100.", "rev-vdW-DF2 force constants of an adsorbate by finite differences in our DFT code (60 atoms): 384 s on 16 vCPUs (Intel Xeon)."]}